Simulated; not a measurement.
{"formula": "MnGa", "space_group": "R-3m", "property": "lattice thermal conductivity", "of": {"temperature_K": 300}, "method": {"name": "the phonons' Boltzmann equation with three-phonon, four-phonon and isotope scattering but none by electrons or spins, and wave-like tunnelling between branches, on forces from r²SCAN", "program": "The DFT code, phono3py 4.13 and FourPhonon 1.3, with our own scripts for the force constants", "known_error": "In our test on six metals, against the lattice's part in published calculations that have the electrons' scattering, three came within 15% and three were about 2 to 4 times too high, and four carbides and nitrides that we checked for their high values were 4 to 9 times too high."}, "notes": ["The conductivity is a mean over directions, for the perfect lattice as it is at 0 K, whether or not that survives to this temperature.", "The force constants were fitted to the forces in 28 randomly displaced supercells, without the long-range forces of Born charges, which need a gap.", "In r²SCAN the crystal has no gap, or one of under 0.1 eV. Heat that electrons carry, which is most of a good metal's, is left out, and so is their scattering of phonons. In our test, InAs, InSb and black phosphorus, whose calculated gaps are under 0.1 eV, came within 13% of their measured conductivities. Cu, TiC and θ-TaN came within 15% of the lattice's part in published calculations that have that scattering, but W was 4 times as high. Al was about 2 to 3.5 times as high as published even without it. TiN, HfN, TaC and NbC, which were checked for their high values, were 4 to 9 times as high as published lattice parts.", "The strongest bonds set the cubic forces' share, which says little of a loosely held atom.", "The carriers' medians are weighted by the heat that each mode carries, and that of the free path needn't be the product of the other two. These medians follow whichever modes still carry the heat, so more scattering can raise them.", "Branches are counted from the lowest at each wavevector.", "The phonons' mesh has 189 wavevectors, and a listed mode's share of the heat is that of all its equivalent wavevectors together. The modes nearest Γ also stand for the longer waves that the mesh misses, so their shares, and those of the lowest frequencies, depend on the mesh.", "Tunnelling between branches is in the conductivity, and is left out of the shares of the heat and of the medians.", "The grains' walls are taken to scatter every phonon. The values by axis within one grain have the bulk crystal's tunnelling.", "An element's sites are numbered in the order in which the structure lists them.", "The heat capacity and the diffusivity too are the vibrations' alone.", "The supercells' electrons are smeared by 0.2 eV, which weakens any anomaly that comes from the Fermi surface.", "Wavevectors q are in the reciprocal axes of the conventional cell. After ≡ comes the shortest equivalent one.", "The remaining notes are on the crystal's structure and ground state.", "A real form can lie above another if it is made at high pressure or temperature. DFT can also misrank two forms, as r²SCAN puts rutile above anatase, and hcp Co above bcc.", "r²SCAN can give a metal moments that are too large, or that the real one lacks, and can choose the wrong order.", "r²SCAN's large moments on Mn made several metals' volumes over 5% too large in our tests."], "caution": "Some of these results are doubtful; see the notes after them.", "structure": {"cell": {"a": 12.684, "c": 8.157}, "sites": [["Mn", "3a", 0, 0, 0], ["Mn", "18h", 0.074, 0.926, 0.2503], ["Mn", "18h", 0.1217, 0.8783, 0.5634], ["Ga", "3b", 0, 0, 0.5], ["Ga", "18f", 0.3743, 0, 0], ["Ga", "18h", 0.1157, 0.8843, 0.922]], "relaxed_in": "r²SCAN", "starting_structure": "a calculated one from the Materials Project"}, "values": {"conductivity_W_per_m_K": 1.6, "conductivity_by_axis_W_per_m_K": {"a": 1.5, "b": 1.5, "c": 1.7}, "isotopically_pure_conductivity_W_per_m_K": 1.6, "conductivity_in_100_nm_grains_W_per_m_K": 1.3, "conductivity_by_axis_within_one_100_nm_grain_W_per_m_K": {"a": 1.3, "b": 1.3, "c": 1.4}, "frequency_below_which_heat_is_carried_in_100_nm_grains_cm-1": {"50%": 52, "90%": 168}, "percent_of_heat_by_the_lowest_three_branches_in_100_nm_grains": 48, "lattice_thermal_diffusivity_mm2_per_s": 0.6, "isochoric_heat_capacity_MJ_per_m3_K": 2.68, "heat_carriers": {"median_free_path_nm": 22, "median_speed_km_per_s": 2.5, "median_lifetime_ps": 6.7, "percent_of_heat_capacity_that_carries_half_the_heat": 0.43}, "frequency_below_which_heat_is_carried_cm-1": {"50%": 46, "90%": 147}, "percent_of_heat_by_frequency_cm-1": {"0 to 40": 40, "40 to 60": 31, "60 to 80": 7, "80 to 100": 4, "100 to 120": 3, "120 to 140": 3, "140 to 160": 3, "160 to 180": 2, "180 to 200": 2, "over 200": 5}, "percent_of_heat_by_branch": {"1": 21, "2": 21, "3": 11, "4": 22, "5": 1, "6": 2, "7 to 78": 22}, "modes_that_carry_the_most_heat": [{"branch": 4, "at": "q = (1/3, 0, 0)", "equivalent_wavevectors": 6, "frequency_cm-1": 46, "speed_km_per_s": 4.2, "lifetime_ps": 8.2, "percent_of_heat": 8.4}, {"branch": 2, "at": "q = (1/3, 0, 0)", "equivalent_wavevectors": 6, "frequency_cm-1": 28, "speed_km_per_s": 2.6, "lifetime_ps": 15, "percent_of_heat": 6.0}, {"branch": 1, "at": "q = (1/3, 0, 0)", "equivalent_wavevectors": 6, "frequency_cm-1": 28, "speed_km_per_s": 2.7, "lifetime_ps": 14, "percent_of_heat": 5.8}, {"branch": 3, "at": "q = (0, 0, 1/7)", "equivalent_wavevectors": 2, "frequency_cm-1": 26, "speed_km_per_s": 4.4, "lifetime_ps": 27, "percent_of_heat": 5.3}, {"branch": 4, "at": "q = (1/3, 0, 1/7)", "equivalent_wavevectors": 6, "frequency_cm-1": 53, "speed_km_per_s": 4.1, "lifetime_ps": 5.7, "percent_of_heat": 4.6}, {"branch": 4, "at": "q = (0, 1/3, 1/7)", "equivalent_wavevectors": 6, "frequency_cm-1": 53, "speed_km_per_s": 3.8, "lifetime_ps": 5.5, "percent_of_heat": 3.8}, {"branch": 1, "at": "q = (0, 1/3, 1/7)", "equivalent_wavevectors": 6, "frequency_cm-1": 30, "speed_km_per_s": 2.5, "lifetime_ps": 12, "percent_of_heat": 3.5}, {"branch": 1, "at": "q = (1/3, 0, 1/7)", "equivalent_wavevectors": 6, "frequency_cm-1": 31, "speed_km_per_s": 2.5, "lifetime_ps": 12, "percent_of_heat": 3.5}], "heat_capacity_weighted_anharmonic_linewidth_percent_of_frequency": 2.4, "cubic_forces_at_classical_thermal_displacements_percent_of_harmonic": 19, "four_phonon_percent_of_heat_carrying_phonons_scattering": 10, "tunnelling_percent_of_conductivity": 23}, "ground_state": {"method": "r²SCAN", "program": "dft", "energy_above_hull_meV_per_atom": 67, "magnetic_order": "antiferromagnetic"}, "notes_on_the_results": {"notes": ["The forces are those of the antiferromagnetic state that was calculated, at 0 K. Its spins then have less symmetry than the crystal, so the fit averages the force constants over their domains, and misses the harmonic forces by 5.6%. Heat that the spins carry is left out, and so is their scattering of phonons. That scattering would lower the lattice's part, above all where the spins are disordered.", "The conductivity would be 10% higher without four-phonon scattering, and unchanged in the relaxation-time approximation.", "Our own correction for the longest sound waves, which phono3py's mesh samples poorly, gives 14% of the conductivity.", "Tunnelling isn't calculated again for the mean values without four-phonon scattering, with one isotope of each element and in grains, but is held at 0.36 W/(m K).", "By the fitted force constants, the lowest optical mode at Γ is 42 cm⁻¹, moving the atoms mostly perpendicular to c, with 95% of its kinetic energy on Ga (85% on Ga3); and the lowest mode of the waves that double the cell, at q = (0, 1/2, 1) ≡ (1/2, 1/2, 0), is 49 cm⁻¹, moving the atoms mostly perpendicular to c, with 84% of its kinetic energy on Ga (70% on Ga3 and 12% on Ga2) and 16% on Mn (10% on Mn2).", "A separate calculation of its harmonic spectrum, by frozen waves, found no imaginary mode at its own wavevectors.", "The remaining notes are on the crystal's structure and ground state.", "The crystal lies 67 meV per atom above another structure of this formula, one from the Materials Project in space group P4/mmm.", "In its magnetic order, a distortion shifts atoms by up to 0.08 Å, which is averaged out in the structure that is given."]}, "run_times": {"this_property": ["Drawing of randomly displaced supercells: 3 s on 4 vCPUs (Intel Xeon).", "r²SCAN single point, 25 runs (spin-polarised): from 6.3 min (208 atoms, 6 k-points) to 17 min (208 atoms, 12 k-points) on 16 vCPUs (AMD EPYC), summing to 4.7 h.", "r²SCAN single point, 7 runs (260 atoms, spin-polarised): from 9.4 min (12 k-points) to 38 min (18 k-points) on 32 vCPUs, summing to 2.4 h.", "phono3py and FourPhonon, phonon Boltzmann transport with three-phonon scattering and randomly sampled four-phonon processes, after a fit of force constants to given forces (26 atoms, 189 three-phonon q-points): 3.5 min on 16 vCPUs (Intel Xeon).", "Together these used 151 vCPU-hours."]}}